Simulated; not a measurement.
{"formula": "Pr2Te4O11", "space_group": "C2/c", "property": "the gap and the moments in a hybrid functional", "method": {"name": "a hybrid functional, starting from the crystal as relaxed in r²SCAN", "program": "dft", "settings": {"hybrid": "r2SCANh"}, "run_in": "r²SCANh", "as_run": ["The DFT code calculated the crystal as relaxed in r²SCAN, with no atom moved, in r²SCANh, which has 10% exact exchange at every range, with the rest of exchange and correlation from r²SCAN."], "in_general": "Bands and any moments are made self-consistent in the hybrid from the ground state's magnetic order, with atoms held and without spin–orbit coupling. The less a crystal screens, the more exact exchange it needs. In our tests against 125 nonmagnetic solids' measured gaps, HSE06 was mostly nearer where PBE0 gave under 5 eV, which averaged 0.5 too wide. PBE0 was nearer above. Beyond 6.5 eV both fell short. The DFT code gives the levels and the moments, and our own scripts find the band edges among them.", "caveats": ["The 4f electrons of Pr are held in the core, so these bands lack their levels, some of which may really lie inside a gap.", "Our PAW files hold the 4f electrons of Pr in the core, as those of a trivalent ion, so its 4f moments and levels are left out unless a method treats that shell by name."]}, "notes": ["The DFT code calculated the crystal as relaxed in r²SCAN, with no atom moved, in r²SCANh, which has 10% exact exchange at every range, with the rest of exchange and correlation from r²SCAN.", "The 4f electrons of Pr are held in the core, so these bands lack their levels, some of which may really lie inside a gap."], "values": {"band_gap_by_r²SCANh_in_eV": 4.57}, "structure": {"cell": {"a": 12.756, "b": 5.283, "c": 16.475, "beta": 105.44}, "sites": [["Pr", "8f", 0.1178, 0.2449, 0.0375], ["Te", "8f", 0.1184, 0.2261, 0.7011], ["Te", "8f", 0.1319, 0.2205, 0.3727], ["O", "4e", 0, 0.6522, 0.25], ["O", "8f", 0.0255, 0.0953, 0.6008], ["O", "8f", 0.0734, 0.3765, 0.4531], ["O", "8f", 0.1456, 0.45, 0.1716], ["O", "8f", 0.2073, 0.0389, 0.9421], ["O", "8f", 0.2515, 0.4312, 0.3727]], "relaxed_in": "r²SCAN", "starting_structure": "a measured one from the Crystallography Open Database"}, "notes_on_the_results": {"notes": ["Band gap (r²SCANh): 4.57 eV, indirect, from Γ to a point near k = (0, 0.57, 0). The least direct gap is 4.76 eV, at a point near k = (1, 0.34, 0). r²SCAN's own gap is 3.84 eV, and its least direct gap is 4.04 eV. Here k is in the reciprocal axes of the conventional cell."]}, "run_times": {"this_calculation": ["r²SCANh single point with band energies (34 atoms, 15 k-points, bands at 10 k-points): 11 min on 16 vCPUs (Intel Xeon)."]}}